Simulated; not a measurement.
{"material": "amorphous Sb₄₄Te₅₆", "family": "selector and phase-change alloys", "design": {"base": "Sb", "second": "Te", "second_percent": 56, "third": null, "third_percent": 0, "fourth": null, "fourth_percent": 0}, "nominal_atomic_percent": {"Sb": 44.0, "Te": 56.0}, "method": "One cell of this glass, which learned potentials quenched from the melt and DFT then relaxed. One cell's values scatter about the glass's. The melts were cooled under a load, which was chosen to bring six trial glasses near their measured densities. So fast a quench leaves more disorder than a real glass has, and the composition may really crystallise or unmix. VASP then calculated the cells in r²SCAN+rVV10 at one k-point, without spin. A learned potential proposes how the ions follow a strain or a field, and directions in which it slides are pinned. That can leave one cell's modulus a fifth too high. The moduli are Voigt's averages, an upper bound. Neighbours are counted within 0.4 Å of the sum of their covalent radii but not across four-membered rings, and their means are over the atoms. The mean bond length averages each kind of bond's median. The formation energy is from the elements' crystals and molecules, with no correction. The electrons' responses are plain r²SCAN's. The spectrum is of independent electrons on a finer mesh, with the empty bands raised by HSE06's shift. Tauc's line is fitted where α is 100,000 to 400,000 per cm. The index is at 1550 nm, from that spectrum alone. The index leaves out the defects' absorption, below the Tauc gap or under 0.25 eV in r²SCAN. A nearly gapless cell's index can be a fifth from the others'.", "check_against_measurements": {"summary": "Against measurements on chalcogenide films and glasses, this method's mean error, and its root-mean-square error in a change, were: density 3% low and 4% (32 cases, and 1 with no value); Young's modulus 14% low and 20% (32 cases); index 7% high and 11% (18 cases); dielectric constant κ 4% high and 24% (8 cases, and 2 with no value); Tauc gap 22% low and 29% (27 cases). Over amorphous materials of all sorts, they were 1% high and 2% for 50 bond lengths, and 1% high and 13% for 53 coordination numbers. Between like materials the Tauc gap did no better than predicting no change. There were too few cases to judge dielectric constant κ. No formation energy or thermal conductivity was compared.", "properties": {"density": {"bar": "met", "least_change_taken_as_resolved": "10%"}, "Young's modulus": {"bar": "missed, with an error in a change of 20%, against a bar of 13% and 44% for predicting no change", "least_change_taken_as_resolved": "22%"}, "refractive index": {"bar": "missed, with an error in a change of 11%, against a bar of 3.5% and 22% for predicting no change", "least_change_taken_as_resolved": "13%"}, "mean bond length": {"bar": "missed, with an error in a change of 2.7% among films, against a bar of 2% and 22% for predicting no change", "least_change_taken_as_resolved": "4%"}, "mean coordination number": {"bar": "missed, with an error in a change of 13% (15% among films), against a bar of 10% and 69% for predicting no change", "least_change_taken_as_resolved": "17%"}}, "failed": {"Tauc gap, between like materials": "an error in a change of 29%, against a bar of 9% and 24% for predicting no change"}}, "atoms_in_the_cell": {"Sb": 44, "Te": 56}, "density_g_per_cm3": 5.793, "youngs_modulus_gpa": 20.76, "mean_coordination": 2.7, "mean_bond_length_angstrom": 2.889, "formation_energy_ev_per_atom": 0.017, "refractive_index": 4.805, "tauc_gap_ev": 0.772, "bulk_modulus_gpa": 17.35, "shear_modulus_gpa": 7.981, "hse06_gap_between_levels_at_gamma_ev": 0.894, "failures": ["It gave no response to a field. The electrons didn't reach self-consistency."], "structure_from_the_learned_potential": {"cubic_cell_side_angstrom": 15.047, "positions_angstrom": {"Sb": [[10.248, 13.539, 7.506], [0.122, 0.902, 1.947], [10.435, 9.863, 6.826], [7.956, 0.31, 7.364], [13.309, 6.811, 9.868], [3.763, 13.117, 4.423], [3.398, 9.185, 2.91], [14.994, 11.294, 6.101], [0.165, 12.201, 13.824], [10.58, 11.412, 12.874], [6.458, 3.92, 0.77], [6.432, 2.605, 4.942], [1.857, 5.911, 10.744], [7.544, 6.029, 2.393], [11.797, 14.295, 0.235], [1.425, 1.416, 6.882], [6.631, 11.471, 7.583], [5.27, 9.953, 13.607], [14.042, 9.541, 1.516], [6.119, 0.126, 1.313], [8.565, 13.555, 12.728], [8.914, 6.824, 8.731], [12.01, 12.405, 3.617], [5.216, 9.723, 9.398], [2.386, 3.238, 14.179], [12.931, 1.689, 3.791], [2.322, 4.962, 6.733], [3.195, 8.588, 6.083], [9.803, 6.407, 12.229], [11.443, 8.275, 0.71], [1.754, 7.909, 14.454], [1.315, 14.93, 14.101], [7.556, 10.212, 1.914], [8.219, 2.905, 10.159], [13.059, 3.723, 7.47], [0.266, 8.831, 9.209], [3.306, 0.764, 10.587], [11.527, 2.925, 1.543], [9.915, 4.912, 5.216], [12.298, 6.031, 4.02], [3.712, 13.925, 12.782], [5.619, 6.342, 12.443], [14.934, 13.456, 9.973], [12.112, 1.415, 10.912]], "Te": [[6.146, 13.953, 8.968], [1.101, 3.636, 1.617], [9.171, 11.368, 9.03], [6.876, 14.764, 4.81], [9.401, 11.884, 5.101], [5.734, 8.058, 1.24], [14.327, 8.965, 13.609], [9.964, 14.743, 10.306], [5.998, 5.851, 4.821], [0.638, 1.05, 11.577], [5.666, 11.683, 11.396], [13.193, 0.756, 8.394], [14.61, 3.88, 5.028], [13.105, 9.809, 4.576], [4.78, 2.476, 2.612], [13.351, 1.622, 14.752], [12.187, 6.617, 7.045], [0.529, 5.137, 13.132], [11.461, 8.581, 10.863], [0.786, 3.851, 9.104], [2.329, 14.157, 8.423], [4.232, 4.398, 10.928], [4.164, 6.76, 8.047], [7.72, 4.191, 12.647], [13.613, 13.733, 5.531], [10.371, 8.174, 3.306], [2.914, 10.558, 0.208], [10.707, 11.199, 0.619], [7.206, 4.606, 8.189], [6.855, 12.167, 15.002], [10.908, 3.901, 10.042], [8.676, 7.595, 14.488], [3.447, 5.624, 3.865], [3.259, 11.071, 7.399], [3.338, 8.392, 11.95], [11.889, 4.77, 13.177], [13.486, 10.972, 8.716], [2.134, 0.533, 4.296], [0.488, 7.812, 6.528], [5.701, 10.714, 4.039], [7.461, 8.256, 10.701], [5.431, 1.079, 13.785], [8.733, 3.24, 3.15], [0.708, 7.48, 2.341], [3.708, 13.772, 1.642], [10.783, 2.47, 6.228], [1.722, 11.775, 11.342], [10.625, 15.018, 2.758], [12.739, 5.473, 0.794], [8.051, 8.333, 6.48], [9.468, 0.737, 14.082], [1.603, 11.45, 3.56], [4.022, 2.63, 7.132], [12.848, 13.175, 12.406], [14.187, 13.035, 1.585], [4.152, 5.392, 14.963]]}}, "structure_relaxed_by_dft": {"cubic_cell_side_angstrom": 15.303, "positions_angstrom": {"Sb": [[10.388, 13.94, 7.753], [15.093, 1.049, 1.747], [10.479, 10.09, 6.846], [8.01, 0.33, 7.433], [13.643, 7.025, 10.012], [3.806, 13.508, 4.641], [3.917, 9.512, 2.789], [15.097, 11.577, 6.175], [15.031, 12.446, 13.902], [10.46, 11.614, 13.008], [6.433, 3.856, 0.893], [6.429, 2.596, 5.087], [2.184, 5.999, 10.8], [7.601, 5.926, 2.569], [11.867, 14.645, 0.057], [1.39, 1.443, 7.035], [6.567, 11.65, 7.732], [5.515, 10.105, 13.784], [14.193, 9.739, 1.496], [5.94, 0.184, 1.449], [8.392, 13.701, 13.147], [9.096, 7.022, 8.867], [12.172, 12.507, 3.569], [5.327, 9.847, 9.662], [2.563, 3.417, 14.283], [13.032, 2.07, 3.598], [2.282, 5.125, 6.923], [3.385, 8.819, 6.218], [10.187, 6.515, 12.168], [11.639, 8.282, 0.327], [1.996, 8.034, 14.848], [1.102, 15.014, 14.32], [7.949, 10.497, 1.972], [8.298, 2.986, 10.318], [13.355, 3.813, 7.728], [0.38, 9.082, 9.381], [3.141, 0.716, 10.93], [11.653, 3.954, 1.756], [9.925, 4.922, 5.431], [12.192, 5.867, 3.815], [3.492, 13.99, 13.022], [5.855, 6.374, 12.721], [15.24, 13.639, 10.179], [12.144, 1.173, 11.024]], "Te": [[6.174, 14.193, 8.981], [1.158, 3.494, 1.524], [9.327, 11.636, 9.044], [7.037, 15.059, 4.842], [9.619, 12.13, 5.09], [6.283, 8.273, 1.188], [14.843, 9.118, 13.995], [9.799, 15.018, 10.448], [5.897, 5.995, 4.878], [0.5, 1.111, 11.924], [5.773, 11.89, 11.592], [13.409, 0.65, 8.573], [15.178, 3.734, 5.441], [13.299, 9.979, 4.704], [4.689, 2.542, 2.786], [13.431, 1.631, 14.801], [12.509, 6.677, 7.42], [0.805, 5.431, 13.278], [11.847, 8.798, 11.219], [0.921, 3.869, 9.42], [2.398, 14.36, 8.721], [4.456, 4.405, 11.272], [4.325, 6.949, 8.171], [7.99, 4.243, 12.848], [13.552, 13.922, 5.546], [10.624, 8.126, 2.982], [3.218, 10.735, 0.167], [10.754, 11.334, 0.45], [7.431, 4.802, 8.358], [6.924, 12.488, 0.09], [11.071, 3.769, 10.189], [9.145, 7.318, 14.645], [3.249, 5.777, 4.093], [3.396, 11.235, 7.734], [3.599, 8.464, 12.255], [12.184, 4.657, 12.998], [13.848, 11.23, 8.879], [1.879, 0.36, 4.492], [0.631, 8.182, 6.699], [5.994, 11.091, 4.009], [7.6, 8.277, 10.95], [5.228, 1.04, 14.175], [8.808, 3.189, 3.427], [0.926, 8.092, 2.463], [3.648, 13.974, 1.838], [11.062, 2.619, 6.506], [1.7, 11.886, 11.635], [11.104, 0.047, 2.776], [13.271, 5.718, 0.215], [8.132, 8.477, 6.601], [9.584, 0.661, 14.315], [2.017, 11.384, 3.959], [3.952, 2.756, 7.174], [12.683, 13.392, 12.363], [14.779, 12.583, 1.563], [4.249, 5.477, 0.08]]}}, "run_times": ["melt and quench on a learned NEP in LAMMPS, and an anneal on PET-MAD-S 1.6, 6 runs (100 atoms): 872 to 1,255 s each on 4 vCPUs (AMD EPYC, Intel Xeon).", "r²SCAN+rVV10 relaxation in VASP, 6 runs (100 atoms): 912 to 1,664 s each on 16 vCPUs (AMD EPYC, Intel Xeon).", "r²SCAN response to a field in VASP (100 atoms): 2,265 s on 16 vCPUs (Intel Xeon).", "r²SCAN+rVV10 force constants in VASP (100 atoms): 594 s on 16 vCPUs (Intel Xeon).", "r²SCAN+rVV10 elastic constants in VASP, 6 runs (100 atoms): 892 to 1,407 s each on 16 vCPUs (AMD EPYC, Intel Xeon).", "HSE06 levels in VASP, 4 runs (100 atoms): 155 to 217 s each on 16 vCPUs (AMD EPYC, Intel Xeon).", "r²SCAN optical spectrum in VASP, 4 runs (100 atoms): 414 to 1,736 s each on 16 vCPUs (AMD EPYC, Intel Xeon).", "r²SCAN response to a field in VASP, with no result, 3 runs: 61 to 6,497 s each on 16 vCPUs (AMD EPYC, Intel Xeon)."]}